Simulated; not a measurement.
{"formula": "SrHfN2", "space_group": "R-3m", "property": "point defect", "of": {"defect": "N vacancy"}, "method": {"name": "HSE06 supercell at one k-point, with the atoms held where r²SCAN left them after a search in PBEsol, and corrected for its size", "program": "VASP 6.6.1, with our DFT code for the band gap and the permittivities, our DFT code for the step to the valence-band top, and pydefect 0.10.1 for the correction", "known_error": "Seven anion vacancies' levels were 0.5 eV from measured ones on average. Any check of this hybrid's levels against measurement, here or in the notes, used r²SCAN's step from the supercell's highest filled level to the valence-band top. None was repeated with the hybrid's own step, which is used here. That step is calculated in our DFT code, and is taken to be the same in VASP."}, "notes": ["Charges from +3 to +1 were calculated, in a supercell of 64 atoms whose images lie 9.7 Å apart. There, at one mean-value k-point, away from Γ, VASP relaxed five defect structures with PBEsol, and then, with r²SCAN, the best at each charge that the defect held. A relaxation stops, often at its first step in the second functional, once it is predicted to gain under 4 meV more in the first or 8 meV in the second, and that gain is counted. One that runs out of steps may have up to 50 meV left. The size correction (after Kumagai and Oba) uses a static permittivity of 39 to 143 by axis.", "The remaining notes are on the crystal's structure and ground state.", "A real form can lie above another if it is made at high pressure or temperature. DFT can also misrank two forms, as r²SCAN puts rutile above anatase, and hcp Co above bcc."], "caution": "Some of these results are doubtful; see the notes after them.", "values": {"host_band_gap_eV": 1.19, "stable_charges": null, "transition_levels": [{"charges": "+3/+2", "above_valence_band_eV": 0.5, "below_conduction_band_eV": 0.69}, {"charges": "+2/+1", "above_valence_band_eV": null, "below_conduction_band_eV": null}, {"charges": "+1/0", "above_valence_band_eV": null, "below_conduction_band_eV": null}]}, "structure": {"cell": {"a": 3.341, "c": 17.712}, "sites": [["Sr", "3a", 0, 0, 0], ["Hf", "3b", 0, 0, 0.5], ["N", "6c", 0, 0, 0.2328]], "relaxed_in": "r²SCAN", "starting_structure": "a calculated one from the Materials Project"}, "ground_state": {"method": "r²SCAN", "program": "our DFT code", "energy_above_hull_meV_per_atom": 17, "magnetic_order": "none"}, "notes_on_the_results": {"notes": ["VASP then ran HSE06 on three of the defect's structures and on the perfect cell, with the atoms held. Those are the states that were stable in r²SCAN or might become so, and the hybrid hasn't tested any other charge. The valence-band top is the perfect cell's highest level, moved by HSE06's own step from its k-point to the true top, and the gap of 1.2 eV is HSE06's by our DFT code. These values leave out spin–orbit coupling, which narrows the ground state's gap by 0.04 eV. The step from the perfect cell's highest filled level to the valence-band top is 0.46 eV, by two HSE06 runs in our DFT code on r²SCAN's structures: the perfect supercell at its one k-point, and the crystal's own cell on a k-mesh. Having only one k-point shifts that level, usually downwards through the exact exchange, and counting the step from it cancels that error.", "As the Fermi level rises through the gap, the defect's charge seems to go from +3 to +2, then +1, then 0. (+3/+2) lies 0.50 eV above the valence-band top and 0.69 eV below the conduction-band bottom. (+2/+1) isn't settled: at a charge of +1, a further electron may well be held like the one before it, but this method can't show by how much. (+1/0) isn't settled: at a charge of +1, a further electron may well be held like the one before it, but this method can't show by how much. It isn't known whether the defect can turn negative.", "Counting from the valence-band top, the study from r²SCAN's energies, in the same gap, has (+3/+2) at 0.55 eV; (+2/+1) not settled; (+1/0) not settled. Not all of that study's levels are settled.", "At a charge of +3, its 3 nearest Hf (at first 2.26 Å away) move about 0.25 Å outwards, and its 3 nearest Sr (at first 2.63 Å away) move about 0.1 Å outwards. At a charge of +2, with one unpaired electron and 67% of the atoms' spin on three Hf and three Sr, its 3 nearest Hf (at first 2.26 Å away) move about 0.2 Å outwards, and its 3 nearest Sr (at first 2.63 Å away) move about 0.05 Å outwards.", "These further numbers aren't settled. By HSE06's own states, at +3, +2 and +1, (+2/+1) lies 0.30 eV inside the conduction band.", "The remaining notes are on the crystal's structure and ground state.", "The crystal lies 17 meV per atom above another structure of this formula, one from the Materials Project in space group P4/nmm.", "At its size, the gap in r²SCAN is typically 20 to 40% too narrow, by our tests, and can be under half the real one."]}, "run_times": {"this_property": ["Our DFT code, r²SCAN single point (4 atoms, 196 k-points): 7 s on 4 vCPUs (Intel Xeon).", "Our DFT code, HSE06 single point (4 atoms, 256 k-points): 21 s on 16 vCPUs (AMD EPYC).", "Our DFT code, r²SCAN single point with band energies (4 atoms, 432 k-points, bands at 4 k-points): 10 s on 4 vCPUs (Intel Xeon).", "Our DFT code, r²SCAN DFPT Γ-point phonons, permittivity and Born charges with their ground state (4 atoms, 400 k-points, 1,350-point k-mesh for the density and further k-points of its own for the field's response): 3.5 min on 4 vCPUs (AMD EPYC).", "pydefect, finite-size charge corrections, 11 runs: 2 to 3 s each on 4 vCPUs, summing to 25 s.", "Our DFT code, HSE06 single point of the perfect supercell for the step to the valence-band top (64 atoms, 1 k-point): 48 s on 16 vCPUs (Intel Xeon).", "Our DFT code, HSE06 single point with band edges for the step to the valence-band top (4 atoms, 405 k-points): 37 s on 16 vCPUs (Intel Xeon).", "Its runs, timed or not, include those on the perfect crystal, and the semilocal search for the defect's structures."]}}